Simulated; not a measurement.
{"formula": "LaAg2In2", "space_group": "I4/mmm", "property": "electric field gradients and quadrupole couplings", "method": {"name": "r²SCAN", "program": "dft", "known_error": "In our tests on 74 crystals, 83 quadrupole couplings of various elements lay typically 10% from the measured ones, and within 25% four times in five, though small ones can be far off."}, "notes": ["The gradients are for atoms at rest. Vzz is the tensor's principal value of largest size. A coupling is the size of eQVzz/h, for the isotope's tabulated quadrupole moment Q (Stone, IAEA, INDC(NDS)-0833, 2021).", "Spin–orbit coupling is left out, which can move the gradients at and beside In. In our tests it moved some heavy elements' by next to nothing, and Bi's in Bi₂Se₃ by over half."], "caution": "Some of these results are doubtful; see the notes after them.", "structure": {"cell": {"a": 4.713, "c": 11.126}, "sites": [["La", "2a", 0, 0, 0], ["Ag", "4d", 0, 0.5, 0.25], ["In", "4e", 0, 0, 0.3765]], "relaxed_in": "r²SCAN", "starting_structure": "a calculated one from the Alexandria database"}, "values": {"sites": {"La": {"Vzz_1e21_V_per_m2": 3.81, "asymmetry": 0.0, "isotope": "139La", "quadrupole_coupling_size_MHz": 19.0, "highest_NQR_line_MHz": 4.07}, "Ag": {"Vzz_1e21_V_per_m2": -0.73, "asymmetry": 0.0}, "In": {"Vzz_1e21_V_per_m2": 4.92, "asymmetry": 0.0, "Vzz_axis": "along c (towards a neighbouring In)", "isotope": "115In", "quadrupole_coupling_size_MHz": 91.8, "highest_NQR_line_MHz": 15.3}}}, "ground_state": {"method": "r²SCAN", "program": "dft", "energy_above_hull_meV_per_atom": 39, "magnetic_order": "none"}, "notes_on_the_results": {"notes": ["By Löwdin's projections, In's p orbital along the axis of Vzz holds 0.79 electrons, and the two across it 0.90 each on average. These counts move charge from anions to cations, so they compare only between sites with like neighbours, and to about 0.03 electron. In our tests an imbalance of under 0.2 electron followed the gradient poorly.", "At La and Ag, a coarser mesh of k-points may change the gradient by up to a quarter, or by 0.04 × 10²¹ V/m² where it is small."]}, "run_times": {"this_property": ["r²SCAN single point with electric field gradients, 2 runs (5 atoms): 17 s (1,600 k-points) and 31 s (3,200 k-points) on 4 vCPUs (AMD EPYC).", "r²SCAN single point (5 atoms, 864 k-points): 15 s on 4 vCPUs (AMD EPYC).", "Together these used 4.2 vCPU-minutes."]}}